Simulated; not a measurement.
{"formula": "C16H26Cu2N4O12", "space_group": "P-1", "property": "refractive index and optical absorption", "method": {"name": "r²SCAN+rVV10 by independent particles, moved to HSE06's gap, without excitons, local fields, phonons or spin–orbit coupling", "program": "dft", "known_error": "We have no test on magnets, and in our tests on 54 other crystals with direct gaps over 1.2 eV, it missed the refractive index measured below the gap by 3% on average."}, "notes": ["The onsets share the error of HSE06's gap. In our tests on nine magnetic oxides of copper, HSE06's gap was always wider than the measured one, by 1.4 eV on average.", "Coordinates of k are in the reciprocal axes of the conventional cell.", "The remaining notes are on the crystal's structure and ground state.", "r²SCAN binds monovalent Cu in oxides too weakly against divalent Cu and the metal, by about 0.1 eV for each Cu atom in our test against measurement. So it makes Cu₂O unstable against CuO and Cu, though the real one is stable.", "Without a U, the gap in r²SCAN+rVV10 of a compound with moments on an open d shell can be several times too narrow.", "r²SCAN+rVV10 can choose the wrong magnetic order, or give one to a crystal that really has none."], "caution": "Some of these results are doubtful; see the notes after them.", "structure": {"cell": {"a": 7.106, "b": 7.856, "c": 10.83, "alpha": 77.81, "beta": 81.44, "gamma": 64.7}, "sites": [["N", "2i", 0.1314, 0.0824, 0.3478], ["N", "2i", 0.2423, 1.0107, 0.2463], ["H", "2i", 0.0141, 0.5811, 0.8502], ["H", "2i", 0.0254, 0.505, 0.7036], ["H", "2i", 0.1273, 0.1414, 0.5211], ["H", "2i", 0.1762, 0.6547, 0.3335], ["H", "2i", 0.253, 0.4298, 0.7861], ["H", "2i", 0.2551, 0.7346, 0.6711], ["H", "2i", 0.2895, 0.6613, 0.5422], ["H", "2i", 0.271, 0.1346, 0.6706], ["H", "2i", 0.3214, 0.3871, 0.071], ["H", "2i", 0.3763, 0.4934, 0.3935], ["H", "2i", 0.4017, 0.3192, 0.2295], ["H", "2i", 0.4525, 0.5024, 0.1284], ["H", "2i", 0.4751, 0.1161, 0.8462], ["Cu", "2i", 0.0829, 1.0101, 0.0927], ["C", "2i", 0.052, 0.2932, 0.8708], ["C", "2i", 0.0863, 0.463, 0.7968], ["C", "2i", 0.2305, 0.0788, 0.4432], ["C", "2i", 0.3511, 0.775, 0.9125], ["C", "2i", 0.4493, 0.9358, 0.2412], ["C", "2i", 0.4489, 1.0011, 0.4455], ["C", "2i", 0.4414, 0.3672, 0.1312], ["C", "2i", 0.4395, 0.0731, 0.6608], ["O", "2i", 0.0327, 0.7831, 0.1828], ["O", "2i", 0.1122, 0.2339, 0.9818], ["O", "2i", 0.1976, 0.8223, 0.847], ["O", "2i", 0.2332, 0.5825, 0.4138], ["O", "2i", 0.3423, 0.8372, 0.0127], ["O", "2i", 0.3613, 0.6736, 0.6082]], "relaxed_in": "r²SCAN+rVV10", "starting_structure": "a measured one from the Crystallography Open Database"}, "values": {"refractive_index_at_long_wavelengths": 1.65, "electronic_permittivity": 2.71, "refractive_index_at_589_nm": 1.67, "refractive_index_at_589_nm_by_polarisation": {"at 25° from b": 1.54, "at 42° from a": 1.68, "at 25° from c": 1.78}, "birefringence_at_long_wavelengths": 0.226, "birefringence_at_589_nm": 0.241, "abbe_number": 36, "onset_of_direct_absorption_at_1_per_μm_eV": 4.18, "onset_above_band_gap_eV": 0.6, "onset_of_direct_absorption_at_10_per_μm_eV": 4.84, "direct_absorption_at_589_nm_per_μm": 0, "efficiency_of_an_ideal_solar_cell_0.5_μm_thick_by_direct_absorption_percent": 0.0}, "ground_state": {"method": "r²SCAN+rVV10", "program": "dft", "energy_above_hull_meV_per_atom": 198, "magnetic_order": "antiferromagnetic"}, "notes_on_the_results": {"notes": ["Every transition is moved up by 2.28 eV, which makes the least direct gap 3.58 eV, as in HSE06. That is also its band gap.", "The transition across r²SCAN+rVV10's least direct gap, at the zone-boundary point k = (0.5, 0.5, 0), is forbidden or nearly so: its Kane energy 2|p|²/m is under 0.01 eV. The first transition at that point whose mean Kane energy is 1 eV or more lies 2.79 eV higher.", "Direct absorption that is under 1 per μm, but can still matter in a thick piece, begins at the least direct gap of 3.58 eV.", "Some polarisation reaches 1 per μm at 4.06 eV, and each has done so by 4.83 eV. But they don't all reach it at once until 5.25 eV.", "Up to 11 eV, the mean ε₂, smoothed, has 6 peaks, of which the lowest in energy and the most prominent are 0.18 at 4.2 eV, 2.7 at 6.4 eV, 2.0 at 8.6 eV and 2.7 at 9.3 eV.", "The shift exceeds the gap that it corrects, so the strength of the absorption near the edge is uncertain. Where that absorption is strong, the index is uncertain too, even at long wavelengths. In a magnet one shift for all transitions is crude, and those within an ion's own shell, which colour many such crystals, are missing. Local fields would lower the index and the absorption most for light polarised perpendicular to its chains.", "The remaining notes are on the crystal's structure and ground state.", "Its volume ends 8% smaller than in the measured structure from which it began. The calculation leaves out thermal and zero-point expansion."]}, "run_times": {"this_property": ["HSE06 single point with band energies (60 atoms, 18 k-points, bands at 8 k-points, spin-polarised): 2.5 min on 32 vCPUs (AMD EPYC).", "r²SCAN+rVV10 single point with independent-particle optics, 2 runs (60 atoms, 90 k-points, spin-polarised): 4.5 min (1 k-point for the optics, 71 empty bands) and 48 min (136 empty bands) on 16 vCPUs (AMD EPYC).", "Together these used 15 vCPU-hours."]}}